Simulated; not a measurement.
{"formula": "CsMnCl3", "space_group": "Pm-3m", "property": "magnetic ground state among collinear orders", "method": {"name": "r²SCAN+U+rVV10 (U = 1.7 eV on Mn)", "program": "dft", "known_error": "On oxides and halides with a U in our tests, it told rightly whether a magnet has a net moment or is an antiferromagnet in 158 of 184, missed measured ordered moments by 0.3 μB on average, and gave an order to 10 of 11 that really have none. Its competing phases and elements may have used one too. Put on one zero, their energies agreed within 0.13 meV per atom in nine of ten, but about one magnetic run in fifty ended in another state."}, "notes": ["The moments are spins alone, and a site's is that within a sphere whose radius is about 0.4 of its atom's shortest bond.", "In our tests on five chlorides and bromides, the gap in r²SCAN with a U was up to 1.5 eV too narrow."], "caution": "Some of these results are doubtful; see the notes after them.", "values": {"magnetic_order": "antiferromagnetic", "kind_of_order_is_decided_in_this_method": true, "net_moment_μB_per_formula_unit": 0.0, "site_moments_μB": {"Mn": [4.48, -4.48]}, "list_of_orders": [{"order": "the ground state's order (spins opposed in all of the Mn–Mn pairs at 5.09 Å)", "energy_meV_per_magnetic_atom": -36}, {"order": "spins opposed in 2/3 of the Mn–Mn pairs at 5.09 Å", "energy_meV_per_magnetic_atom": -26}, {"order": "spins opposed in 1/3 of the Mn–Mn pairs at 5.09 Å", "energy_meV_per_magnetic_atom": -14.6}, {"order": "parallel spins", "energy_meV_per_magnetic_atom": 0}]}, "structure": {"cell": {"a": 5.093}, "sites": [["Cs", "1a", 0, 0, 0], ["Mn", "1b", 0.5, 0.5, 0.5], ["Cl", "3c", 0, 0.5, 0.5]], "relaxed_in": "r²SCAN+U+rVV10 (U = 1.7 eV on Mn)", "starting_structure": "a calculated one from the Materials Cloud three-dimensional crystals database, as copied in the data set Massive Atomic Diversity"}, "ground_state": {"method": "r²SCAN+U+rVV10", "program": "dft", "energy_above_hull_meV_per_atom": 0}, "notes_on_the_results": {"notes": ["By their coarse meshes of k-points, the list's energies can be several meV off.", "Spins are opposed in all of the Mn–Mn pairs at 5.09 Å and in none at 7.20 Å. The spins form alternating (111) layers, 2.9 Å apart. The pairs that Cl bridges at over 140° are Mn–Cl–Mn at 5.09 Å (180°), all opposed.", "This is the lowest state found from four collinear starts. The list's distances and energies, per Mn, are from rougher runs with fewer k-points, on the structure relaxed from parallel spins. With the full k-points, and relaxed only where that promised a gain, this state lies 36 meV per Mn below parallel spins. Relaxing this order promised next to no gain, so its structure is the one to which the parallel start relaxed."]}}